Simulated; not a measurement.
{"formula": "LiH", "space_group": "Fm-3m", "property": "self-trapping of a carrier as a small polaron", "of": {"carrier": "electron"}, "method": {"name": "r²SCAN supercell at one k-point, searched from several distortions in PBEsol, with the carrier's self-interaction avoided by taking its energy from an orbital of the distorted, neutral cell and its forces from a run with a twentieth of it", "program": "VASP 6.6.1, with our DFT code for the permittivities", "known_error": "In 34 cases in oxides and halides, of which only three were free holes, it agreed with measurement on whether a carrier traps itself."}, "notes": ["A starting distortion around a single atom was calculated for Li, and for no other element.", "The remaining notes are on the crystal's structure and ground state.", "The gap in r²SCAN is typically 20 to 30% too narrow, by our tests."], "caution": "The crystal's structure or ground state is in some doubt; see the notes after the results.", "structure": {"cell": {"a": 4.005}, "sites": [["Li", "4a", 0, 0, 0], ["H", "4b", 0.5, 0.5, 0.5]], "relaxed_in": "r²SCAN", "starting_structure": "a measured one, of the deuterated compound, from the Crystallography Open Database"}, "values": {"trapping_energy_eV": 0.0}, "ground_state": {"method": "r²SCAN", "program": "our DFT code", "energy_above_hull_meV_per_atom": 0, "magnetic_order": "none"}, "notes_on_the_results": {"notes": ["The supercell has 96 atoms, and its images lie 9.8 Å apart. In that cell, at one mean-value k-point, away from Γ, VASP relaxed two starting distortions with PBEsol, in which none bound the electron, and then the likeliest of them with r²SCAN. In r²SCAN, at that k-point, the undistorted cell's lowest empty orbital is 100% on Li, counting only what lies within spheres about the atoms, which would miss much of it if it is s-like.", "No self-trapped electron was found. From the likeliest starting structure it spread too far to count as localised in both functionals, even when the forces that it exerts on the atoms were artificially increased. So the trapping energy is given as 0. A large polaron, wider than the cell, isn't ruled out.", "The remaining notes are on the crystal's structure and ground state.", "Its volume ends 5% smaller than in the measured structure from which it began, which is beyond the usual error."]}, "run_times": {"this_property": ["Our DFT code, r²SCAN single point (2 atoms, 8×8×8 k-mesh): 3 s on 4 vCPUs (Intel Xeon).", "Our DFT code, r²SCAN DFPT Γ-point phonons, permittivity and Born charges with their ground state (2 atoms, 8×8×8 k-mesh, 12×12×12 k-mesh for the density and further k-points of its own for the field's response): 8 s on 4 vCPUs (Intel Xeon)."]}}